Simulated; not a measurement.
{"step": "SiF* → F* + Si*", "face": "Rh(211)", "about": "Part of a network of reactions for the thermal atomic layer deposition of Rh on itself. The slab was cut from the crystal at rev-vdW-DF2's lattice (a = 3.811 Å), and is 8.4 Å thick, with its lowest 50% of atoms held. It has (111) terraces three atoms wide, between (100) steps. In rev-vdW-DF2's tests of this slab with Cl, CO and an adatom, a finer k-mesh than the energies' moved an energy of adsorption by up to 0.02 eV (1.3%), a wider cell (where the site was the same) by 0.006 eV (0.4%), and more held layers by 0.03 eV (1.7%), where the percentages are of those energies' mean size. The clean slab has no moment in rev-vdW-DF2, but r²SCAN+rVV10 has a magnetic state that is 2 meV an atom lower, which isn't used.", "method": "Plane-wave PAW DFT in our DFT code. rev-vdW-DF2 made the structures and vibrations, from starts that learned potentials proposed, and r²SCAN+rVV10, optB88-vdW and RPBE are single points on those structures. optB88-vdW is close kin to rev-vdW-DF2, so their agreement shows little, and RPBE has no dispersion, so it binds large fragments too weakly. A star marks what is adsorbed. Each fragment is alone in its cell on a clean face, where a film that grows is crowded and rough. Energies are electronic, with no zero-point energy unless they say so. The slab is Rh72, with its lowest 36 atoms held, in a cell of 1.07 nm² by 25 Å, with a dipole correction. Its k-mesh is 2×2 shifted for structures and 3×3 for energies, which are extrapolated from a Gaussian smearing of 0.2 eV. Each energy had a search for lower electronic states. rev-vdW-DF2's also tested for a magnet, and the other methods have spin only where it found one. Wavenumbers are with the slab held still, so by the reduced mass the stretch of a bond to one of its atoms is too low, by up to about half where that atom is much the lighter. Reactants and products are each at their lowest found, and apart, from runs that aren't among those timed here. Atoms count as bonded within 1.22 times the sum of their covalent radii plus 0.1 Å, and hollows of different stacking aren't told apart.", "search": "The learned potential PET-MAD began 18 scans and 40 guesses with the bonds half made, and refined the lowest, which it also tried at 24 other places. Another learned potential climbed from 32 copies of the lowest tops. DFT tried 3 of the lowest paths, and a lower one may exist. Moves between sites and conformers are taken to be faster than the step. One calculator jumped between all these structures, which is the likely cause of any warning on its trajectory's energy.", "known_errors": ["Against 15 barriers of small molecules on Ru, Rh, Ir and NiAl, derived from measurements (three are those of functionals that match molecular beams, one of them RPBE), the mean absolute error was 0.41 eV (46% of the mean size) in rev-vdW-DF2, 0.50 (55%) in r²SCAN+rVV10, 0.35 (39%) in optB88-vdW and 0.16 (18%) in RPBE. On average rev-vdW-DF2 put the 7 from the gas 0.56 eV (77%) too low, the 5 splittings on the surface 0.29 eV (31%) too low and the 3 recombinations 0.28 eV (22%) too high. In rev-vdW-DF2, 29 differences between them of over 0.2 eV (0.87 on average) were 58% off, and 86% had the right sign. So rev-vdW-DF2 missed our pass mark (0.2 eV and 25%, with differences under 50% off and 85% right in sign). RPBE met it. Trends between faces are barely tested. No measured case had a halogen, a precursor or a large ligand, or was on Mo or a silicide.", "A random 162 steps were searched again on PET-MAD alone, about three times as hard and from another seed. In rev-vdW-DF2 its top was over 0.1 eV lower (about 14% of a typical barrier) in 24, and that much higher in 11. Only 10 of the lower ones were converged saddles that lead to the products, and those were at most 0.5 eV lower.", "As a test of the program alone, VASP made r²SCAN+rVV10 single points on the same structures for 1099 steps of smaller fragments without spin. Its barriers differed from our DFT code's by a mean 0.004 eV (0.6% of their mean size), and by at most 0.03."], "outcome": "The top is a saddle that was converged on DFT's forces, with a negative curvature along its mode. DFT relaxations from its two sides gave the structures before and after it. Those could stop at 0.05 eV/Å, so either may be a shelf and no true minimum.", "top_above_the_reactants_eV": {"rev-vdW-DF2": 1.75, "r²SCAN+rVV10": 1.93, "optB88-vdW": 1.73, "RPBE": 1.76, "range": "0.20 eV, 11% of their mean size (0.20 eV without RPBE)"}, "reaction_energy_eV": {"rev-vdW-DF2": 1.01, "r²SCAN+rVV10": 1.03, "optB88-vdW": 1.0, "RPBE": 1.05, "range": "0.05 eV, 5% of their mean size (0.03 eV without RPBE)", "signs": "agree"}, "rates": {"about": "By transition-state theory, at kT/h over the highest in free energy of the top and the two sides, with no tunnelling, diffusion or count of equivalent paths. Where two fragments meet, a constant is per site, and is to be multiplied by both coverages. The adsorbate's atoms vibrate harmonically on a rigid slab, with imaginary modes and those under 50 cm⁻¹ raised to that, which understates the entropy of what is loosely bound.", "°C": [200, 300, 400], "forward": {"rev-vdW-DF2_zero_point_change_to_the_top_eV": -0.04, "rev-vdW-DF2_prefactor_over_the_top_at_300_°C_per_s": "8.0e+12", "log10_rate_constant_per_s": {"rev-vdW-DF2": [-5.4, -2.1, 0.1], "r²SCAN+rVV10": [-7.3, -3.7, -1.2], "optB88-vdW": [-5.2, -2.0, 0.3], "RPBE": [-5.5, -2.2, 0.1], "range": [2.1, 1.7, 1.5], "range_without_RPBE": [2.1, 1.7, 1.5]}}, "backward": {"rev-vdW-DF2_zero_point_change_to_the_top_eV": -0.02, "rev-vdW-DF2_prefactor_over_the_top_at_300_°C_per_s": "7.7e+12", "log10_rate_constant_per_s": {"rev-vdW-DF2": [5.1, 6.5, 7.5], "r²SCAN+rVV10": [3.5, 5.1, 6.3], "optB88-vdW": [5.2, 6.6, 7.5], "RPBE": [5.5, 6.8, 7.7], "range": [2.0, 1.7, 1.4], "range_without_RPBE": [1.7, 1.5, 1.2]}}}, "in_rev-vdW-DF2": {"apart": {"SiF*": "Si to 5 Rh", "F*": "F to 2 Rh", "Si*": "Si to 5 Rh"}, "along_the_path": {"before": {"eV_against_the_top_on_the_structures_mesh": -1.73, "parting_F1–Si2_Å": 1.61, "bonded": "Si to 5 Rh"}, "top": {"eV_against_the_top_on_the_structures_mesh": 0.0, "parting_F1–Si2_Å": 2.51, "bonded": "F to 1 Rh; Si to 5 Rh"}, "after": {"eV_against_the_top_on_the_structures_mesh": -0.64, "parting_F1–Si2_Å": 3.65, "bonded": "F to 2 Rh; Si to 5 Rh"}}, "at_the_top": {"bonds_to_the_slab_Å": {"F1–Rh(s)": [2.01], "Si2–Rh(s)": [2.35, 2.38, 2.46, 2.51, 2.58]}, "bader_charge_e": 0.18, "bader_charges_e": {"F1": -0.62, "Si2": 0.8}, "work_function_eV": {"clean": 5.15, "with_it": 5.57}, "d_band_centre_of_the_bonded_atoms_when_clean_eV": -1.76, "largest_move_of_a_slab_atom_Å": 0.15, "wavenumbers_cm-1": "149i 64 185 233 281 417", "structure_Å": "F1 0.00 0.00 1.87; Si2 -0.53 2.04 0.49; Rh(s) -0.75 -0.50 0.07; Rh(s) 0.68 1.22 -1.39; Rh(s) -1.48 2.99 -1.44; Rh(s) 0.96 3.75 -0.58; Rh(s) -2.82 1.27 0.06"}}, "run_times": ["a search for a fragment's poses with the learned potential PET-MAD (74 atoms): 165 s on 16 vCPUs (Intel Xeon).", "a search for a step's saddles with the learned potential PET-MAD (74 atoms): 502 s on 16 vCPUs (Intel Xeon).", "rev-vdW-DF2 search for a saddle and its ends in our DFT code, with the learned potential PET-MAD choosing the steps (74 atoms): 1,112 s on 16 vCPUs (Intel Xeon).", "rev-vdW-DF2 relaxation of a slab in our DFT code (72 atoms): 34 s on 16 vCPUs (AMD EPYC).", "rev-vdW-DF2 single point on a slab in our DFT code, with a search for lower electronic states, 3 runs (72 to 74 atoms): 25 to 657 s each on 16 vCPUs (AMD EPYC, Intel Xeon).", "r²SCAN+rVV10 single point on a slab in our DFT code, with a search for lower electronic states, 2 runs (72 to 74 atoms): 122 to 156 s each on 16 vCPUs (AMD EPYC).", "optB88-vdW single point on a slab in our DFT code, with a search for lower electronic states, 2 runs (72 to 74 atoms): 38 to 48 s each on 16 vCPUs (AMD EPYC).", "RPBE single point on a slab in our DFT code, with a search for lower electronic states, 2 runs (72 to 74 atoms): 29 to 38 s each on 16 vCPUs (AMD EPYC).", "searches for saddles and their ends with a learned potential, and not DFT (74 atoms): 16 s on one shared H100.", "rev-vdW-DF2 force constants of an adsorbate by finite differences in our DFT code (74 atoms): 237 s on 16 vCPUs (AMD EPYC)."]}